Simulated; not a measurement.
{"step": "TaF2* → TaF* + F*", "face": "ε-TaN(10-11)", "about": "Part of a network of reactions for the thermal atomic layer deposition of TaN on itself. The slab was cut from the crystal at rev-vdW-DF2's lattice (a = 5.210, c = 2.913 Å), and is 9.2 Å thick, with its lowest 58% of atoms held and N outermost. In rev-vdW-DF2 it had the lowest surface energy of 12 endings with the film's own formula, of 4 low-index faces that aren't polar, each in its smallest cell. In rev-vdW-DF2's tests of this slab with Cl, CO and an adatom, a finer k-mesh than the energies' moved an energy of adsorption by up to 0.02 eV (0.7%), a wider cell (where the site was the same) by 0.006 eV (0.3%), and more held layers by 0.03 eV (1.1%), where the percentages are of those energies' mean size. Vibrations are taken on a rigid slab, so by the reduced mass the stretch of a bond to one of its N, other than H's, can be a quarter or more too low. The film is taken to be this form of the crystal, though it may grow in another, or be amorphous.", "method": "Plane-wave PAW DFT in our DFT code. rev-vdW-DF2 made the structures and vibrations, from starts that learned potentials proposed, and r²SCAN+rVV10, optB88-vdW and RPBE are single points on those structures. optB88-vdW is close kin to rev-vdW-DF2, so their agreement shows little, and RPBE has no dispersion, so it binds large fragments too weakly. A star marks what is adsorbed. Each fragment is alone in its cell on a clean face, where a film that grows is crowded and rough. Energies are electronic, with no zero-point energy unless they say so. The slab is Ta48N48, with its lowest 56 atoms held, in a cell of 1.12 nm² by 25 Å, with a dipole correction. Its k-mesh is 2×2 shifted for structures and 3×3 shifted for energies, which are extrapolated from a Gaussian smearing of 0.2 eV. Each energy had a search for lower electronic states. rev-vdW-DF2's also tested for a magnet, and the other methods have spin only where it found one. Wavenumbers are with the slab held still, so by the reduced mass the stretch of a bond to one of its atoms is too low, by up to about half where that atom is much the lighter. Reactants and products are each at their lowest found, and apart, from runs that aren't among those timed here. Atoms count as bonded within 1.22 times the sum of their covalent radii plus 0.1 Å, and hollows of different stacking aren't told apart.", "search": "The learned potential PET-MAD began 18 scans and 40 guesses with the bonds half made, and refined the lowest, which it also tried at 24 other places. Another learned potential climbed from 32 copies of the lowest tops. DFT tried 3 of the lowest paths, and a lower one may exist. Moves between sites and conformers are taken to be faster than the step. One calculator jumped between all these structures, which is the likely cause of any warning on its trajectory's energy.", "known_errors": ["Against 15 barriers of small molecules on Ru, Rh, Ir and NiAl, derived from measurements (three are those of functionals that match molecular beams, one of them RPBE), the mean absolute error was 0.41 eV (46% of the mean size) in rev-vdW-DF2, 0.50 (55%) in r²SCAN+rVV10, 0.35 (39%) in optB88-vdW and 0.16 (18%) in RPBE. On average rev-vdW-DF2 put the 7 from the gas 0.56 eV (77%) too low, the 5 splittings on the surface 0.29 eV (31%) too low and the 3 recombinations 0.28 eV (22%) too high. In rev-vdW-DF2, 29 differences between them of over 0.2 eV (0.87 on average) were 58% off, and 86% had the right sign. So rev-vdW-DF2 missed our pass mark (0.2 eV and 25%, with differences under 50% off and 85% right in sign). RPBE met it. Trends between faces are barely tested. No measured case had a halogen, a precursor or a large ligand, or was on Mo or a silicide.", "In all 26 whole reactions that were checked against tabulated enthalpies (of metal halides, carbonyls and RuO₄), all four methods put the way from the gaseous precursor to the film too far uphill, by a mean 1.6 to 1.9 eV a molecule (47% to 57% of the mean size). Their spread doesn't show this error, and how it's shared among the steps is unknown.", "A random 162 steps were searched again on PET-MAD alone, about three times as hard and from another seed. In rev-vdW-DF2 its top was over 0.1 eV lower (about 14% of a typical barrier) in 24, and that much higher in 11. Only 10 of the lower ones were converged saddles that lead to the products, and those were at most 0.5 eV lower.", "As a test of the program alone, VASP made r²SCAN+rVV10 single points on the same structures for 1099 steps of smaller fragments without spin. Its barriers differed from our DFT code's by a mean 0.004 eV (0.6% of their mean size), and by at most 0.03."], "outcome": "The top is a saddle that was converged on DFT's forces, with a negative curvature along its mode. DFT relaxations from its two sides gave the structures before and after it. Those could stop at 0.05 eV/Å, so either may be a shelf and no true minimum.", "top_above_the_reactants_eV": {"rev-vdW-DF2": 0.66, "r²SCAN+rVV10": 0.66, "optB88-vdW": 0.64, "RPBE": 0.59, "range": "0.07 eV, 11% of their mean size (0.02 eV without RPBE)"}, "reaction_energy_eV": {"rev-vdW-DF2": -0.15, "r²SCAN+rVV10": -0.09, "optB88-vdW": -0.17, "RPBE": -0.27, "range": "0.18 eV, 106% of their mean size (0.08 eV without RPBE)", "signs": "agree"}, "rates": {"about": "By transition-state theory, at kT/h over the highest in free energy of the top and the two sides, with no tunnelling, diffusion or count of equivalent paths. Where two fragments meet, a constant is per site, and is to be multiplied by both coverages. The adsorbate's atoms vibrate harmonically on a rigid slab, with imaginary modes and those under 50 cm⁻¹ raised to that, which understates the entropy of what is loosely bound.", "°C": [200, 300, 400], "forward": {"rev-vdW-DF2_zero_point_change_to_the_top_eV": -0.02, "rev-vdW-DF2_prefactor_over_the_top_at_300_°C_per_s": "9.1e+12", "log10_rate_constant_per_s": {"rev-vdW-DF2": [6.1, 7.3, 8.2], "r²SCAN+rVV10": [6.1, 7.3, 8.2], "optB88-vdW": [6.3, 7.5, 8.4], "RPBE": [6.9, 8.0, 8.7], "range": [0.8, 0.7, 0.5], "range_without_RPBE": [0.2, 0.2, 0.2]}}, "backward": {"rev-vdW-DF2_zero_point_change_to_the_top_eV": -0.01, "rev-vdW-DF2_prefactor_over_the_top_at_300_°C_per_s": "2.7e+12", "log10_rate_constant_per_s": {"rev-vdW-DF2": [4.0, 5.4, 6.5], "r²SCAN+rVV10": [4.5, 5.9, 6.9], "optB88-vdW": [3.9, 5.4, 6.5], "RPBE": [3.3, 4.9, 6.1], "range": [1.2, 1.0, 0.8], "range_without_RPBE": [0.6, 0.5, 0.4]}}}, "in_rev-vdW-DF2": {"apart": {"TaF2*": "Ta to 2 N and 4 Ta; F to 1 Ta", "TaF*": "Ta to 2 N and 4 Ta", "F*": "F to 1 Ta"}, "along_the_path": {"before": {"eV_against_the_top_on_the_structures_mesh": -0.54, "parting_Ta1–F3_Å": 2.02, "bonded": "Ta to 2 N and 4 Ta; F to 1 Ta"}, "top": {"eV_against_the_top_on_the_structures_mesh": 0.0, "parting_Ta1–F3_Å": 3.05, "bonded": "Ta to 2 N and 4 Ta; F to 1 Ta"}, "after": {"eV_against_the_top_on_the_structures_mesh": -0.79, "parting_Ta1–F3_Å": 5.14, "bonded": "Ta to 2 N and 4 Ta; F to 1 Ta"}}, "at_the_top": {"bonds_to_the_slab_Å": {"Ta1–N(s)": [1.98, 2.05], "Ta1–Ta(s)": [2.85, 2.89, 3.06, 3.39], "F3–Ta(s)": [2.01]}, "own_bonds_Å": {"Ta1–F2": 1.89}, "bader_charge_e": 0.09, "bader_charges_e": {"Ta1": 1.51, "F2": -0.68, "F3": -0.74}, "work_function_eV": {"clean": 4.28, "with_it": 4.76}, "d_band_centre_of_the_bonded_atoms_when_clean_eV": 0.95, "largest_move_of_a_slab_atom_Å": 0.21, "wavenumbers_cm-1": "55i 56 86 115 130 178 181 451 632", "structure_Å": "Ta1 0.00 0.00 0.99; F2 0.07 0.26 2.86; F3 1.29 2.77 0.87; Ta(s) -1.71 0.28 -1.27; Ta(s) 0.16 2.88 -0.79; Ta(s) 0.27 -2.43 -0.86; N(s) 0.38 0.82 -0.85; Ta(s) 2.47 0.10 -0.51; N(s) -1.24 -1.30 0.17"}}, "run_times": ["a search for a fragment's poses with the learned potential PET-MAD (99 atoms): 653 s on 16 vCPUs (Intel Xeon).", "a search for a step's saddles with the learned potential PET-MAD (99 atoms): 899 s on 16 vCPUs (Intel Xeon).", "rev-vdW-DF2 search for a saddle and its ends in our DFT code, with the learned potential PET-MAD choosing the steps, 2 runs (99 atoms): 636 to 822 s each on 16 vCPUs (AMD EPYC, Intel Xeon).", "rev-vdW-DF2 relaxation of a slab in our DFT code (96 atoms): 72 s on 16 vCPUs (AMD EPYC).", "rev-vdW-DF2 single point on a slab in our DFT code, with a search for lower electronic states, 3 runs (96 to 99 atoms): 51 to 1,183 s each on 16 vCPUs (Intel Xeon).", "r²SCAN+rVV10 single point on a slab in our DFT code, with a search for lower electronic states, 2 runs (96 to 99 atoms): 206 to 514 s each on 16 vCPUs (AMD EPYC, Intel Xeon).", "optB88-vdW single point on a slab in our DFT code, with a search for lower electronic states, 2 runs (96 to 99 atoms): 78 to 326 s each on 16 vCPUs (AMD EPYC, Intel Xeon).", "RPBE single point on a slab in our DFT code, with a search for lower electronic states, 2 runs (96 to 99 atoms): 89 to 153 s each on 16 vCPUs (Intel Xeon).", "searches for saddles and their ends with a learned potential, and not DFT (99 atoms): 25 s on one shared H100.", "rev-vdW-DF2 force constants of an adsorbate by finite differences in our DFT code (99 atoms): 370 s on 16 vCPUs (AMD EPYC)."]}